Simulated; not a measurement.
{"material": "Fm-3m TiN(100) on P6₃/mmc Er(0001)", "family": "joints between two conductors", "design": {"substrate": "Er", "film": "TiN", "fit": 1}, "method": "One abrupt interface between two stoichiometric slabs in vacuum, at 0 K, with the film strained to the substrate. Indices are on the axes of each space group's standard setting. Each crystal was relaxed beforehand in r²SCAN+rVV10 in VASP. The learned potential PET-MAD ranked its faces and endings, and with D3 chose the arrangement, and but for magnetic metals and some other magnets set the film's thinning and inner displacements and each slab's far face, which DFT holds as they are. r²SCAN+rVV10 in our DFT code (PAW, 480 eV, dipole correction) relaxed up to 6 Å on each side of the interface, and the same atoms of each slab alone, for up to three pairs of endings. The values are those of the pair with the highest work of separation less the cost of its two cuts, which is the potential's less what the bare slabs gain in DFT.", "check_against_measurements": {"summary": "The works were compared with published values for 30 pairs. The 6 pairs of solid elements, whose values rest on estimated surface energies, were 0.27 J/m² off (root mean square), but the 24 of a metal on a carbide, nitride or boride, mostly measured as liquid drops and then raised by 28% (the median by which the solid metals' calculated surface energies exceed their liquids' measured surface tensions), were 1.3 J/m² too high on average, and their differences hardly beat predicting none (1.15 against 1.26 J/m²). The work functions of 41 faces, nearly all of elements, were 0.31 eV off, and 0.11 eV too low on average. Works between other compounds, and the distance, are unchecked. About a fifth of the library was added after this comparison: most of its magnets, ordered alloys and semimetals, every crystal of over 24 atoms, and those with Pr, Nd or a noble gas.", "properties": {"work of separation": {"bar": "missed, with an error in a change of 1.18 J/m², against a bar of 0.45 and 1.44 for predicting no change", "least_change_taken_as_resolved": "1.45 J/m²"}, "contact potential": {"bar": "missed, with an error in a change of 0.41 eV, against a bar of 0.30 and 0.82 for predicting no change", "least_change_taken_as_resolved": "0.45 eV"}}}, "known_limit": "Where our DFT code holds a lanthanide's 4f shell in the core, it uses pslibrary's PAW files with an added f projector. That projector was set by agreement with VASP, so a repeat in VASP isn't wholly independent.", "warnings": ["The 4f electrons of Er are held in the core, as for a trivalent atom, by pslibrary's PAW files with an added f projector that was set by agreement with VASP.", "Nothing tests how far the two crystals would react in time, or whether this interface could be grown. Other faces, endings or oxygen contents can give very different values."], "substrate": {"formula": "Er", "space_group": "P6_3/mmc", "lattice_lengths_A": [3.568, 3.568, 5.516], "face": "(0001)", "cells_in_the_ending": 1, "outer_planes_before_relaxing": "Er, Er at 2.8 Å", "bare_work_function_eV": 3.39}, "film": {"formula": "TiN", "space_group": "Fm-3m", "lattice_lengths_A": [4.233, 4.233, 4.233], "face": "(100)", "cells_in_the_ending": 1, "outer_planes_before_relaxing": "TiN, TiN at 2.1 Å", "on_the_relaxed_bare_face": "each element's outermost atom lies at a depth of 0.0 Å for N and 0.2 Å for Ti", "note": "The lattice lengths are the unstrained crystal's, and the bare levels the strained film's.", "bare_work_function_eV": 2.88}, "fit": "6 cells of TiN(100) on 5 of Er(0001), with [01-1] along [1-100], in 55.1 Å² and 97 atoms; the film is strained by +3.3% and −0.6% in the plane and −0.3% along its normal", "values": {"work_of_separation_J_per_m2": 2.62, "shortest_distance_across_A": 2.31, "contact_potential_eV": -0.51}, "standard_errors": {}, "definitions": {"work_of_separation_J_per_m2": "The energy to part the interface into two relaxed slabs, with the film still strained.", "shortest_distance_across_A": "The shortest distance between an atom of the substrate and one of the film.", "contact_potential_eV": "The film's work function less the substrate's, on the bare faces that join."}, "search": ["the learned potential PET-MAD, with D3's dispersion, relaxed 32 placings, and has a work of separation of 2.40 J/m² for this one", "Er ends, before relaxing and in one cell of its face, in Er, Er at 2.8 Å", "TiN ends, before relaxing and in one cell of its face, in TiN, TiN at 2.1 Å", "the potential has no spin, and was given Y in place of Er"], "other_endings": [], "bonding": "shortest distance across 2.31 Å (N–Er, the film's atom first); contacts within 1.17 times their covalent radii and 0.7 Å of both atoms' shortest: N–Er 10.9 per nm² at 2.31–3.02 Å, Ti–Er 7.3 per nm² at 3.00–3.03 Å", "structure": {"cell_A": [[0.0, 6.181, 0.0], [-8.921, -3.09, 0.0], [0.0, 0.0, 38.4]], "symbols": "Er Er Er Er Er Er Er Er Er Er Er Er Er Er Er Er Er Er Er Er Er Er Er Er Er Ti N Ti N Ti N Ti N Ti N Ti N Ti N Ti N Ti N Ti N Ti N Ti N Ti N Ti N Ti N Ti N Ti N Ti N Ti N Ti N Ti N Ti N Ti N Ti N Ti N Ti N Ti N Ti N Ti N Ti N Ti N Ti N Ti N Ti N Ti N Ti N", "substrate_atoms": 25, "positions_from_the_learned_potential_A": [[-5.35, 1.02, 6.94], [-7.14, 2.06, 9.71], [-5.35, 1.03, 12.6], [-7.12, 2.07, 15.45], [-5.29, 1.03, 18.43], [-1.78, 1.02, 6.94], [-3.57, 2.06, 9.71], [-1.78, 1.03, 12.6], [-3.58, 2.06, 15.43], [-2.01, 1.02, 18.45], [-3.57, 4.11, 6.94], [-5.35, -1.03, 9.71], [-3.57, 4.12, 12.6], [-5.36, -1.04, 15.55], [-3.42, 4.1, 18.47], [-7.14, -2.07, 6.94], [-8.92, -1.03, 9.71], [-7.14, -2.06, 12.6], [-0.02, 2.08, 15.51], [-7.39, -2.1, 18.49], [-8.92, 1.02, 6.94], [-1.78, 5.15, 9.71], [0.0, 4.12, 12.6], [-1.75, 5.16, 15.53], [-8.63, 1.0, 18.48], [-5.23, 0.99, 31.29], [-3.74, -0.55, 31.46], [-3.74, -0.55, 29.3], [-5.23, 0.99, 29.32], [-5.23, 0.99, 27.23], [-3.74, -0.55, 27.2], [-3.74, -0.56, 25.11], [-5.23, 0.99, 25.13], [-5.23, 1.0, 23.01], [-3.74, -0.54, 23.03], [-3.74, -0.52, 21.02], [-5.24, 0.99, 20.85], [-5.23, 4.08, 31.29], [-3.74, 2.54, 31.46], [-3.74, 2.54, 29.3], [-5.23, 4.08, 29.32], [-5.23, 4.08, 27.23], [-3.74, 2.54, 27.2], [-3.74, 2.54, 25.11], [-5.23, 4.08, 25.12], [-5.22, 4.08, 23.0], [-3.74, 2.53, 23.02], [-3.74, 2.51, 21.01], [-5.21, 4.08, 20.77], [-8.2, 0.99, 31.29], [-6.71, -0.55, 31.46], [-6.72, -0.55, 29.3], [-8.2, 0.99, 29.32], [-8.2, 0.99, 27.23], [-6.71, -0.55, 27.2], [-6.72, -0.55, 25.11], [-8.2, 0.99, 25.12], [-8.22, 0.99, 23.0], [-6.71, -0.55, 23.02], [-6.71, -0.53, 21.02], [-8.24, 0.99, 20.89], [-8.2, -2.1, 31.29], [-6.71, 2.54, 31.46], [-6.72, 2.54, 29.3], [-8.2, -2.1, 29.32], [-8.2, -2.1, 27.23], [-6.71, 2.54, 27.2], [-6.72, 2.54, 25.11], [-8.2, -2.1, 25.12], [-8.17, -2.1, 23.0], [-6.72, 2.53, 23.03], [-6.72, 2.51, 21.01], [-8.16, -2.1, 20.88], [-2.25, 4.08, 31.29], [-0.76, 2.54, 31.46], [-0.77, 2.54, 29.3], [-2.25, 4.08, 29.32], [-2.26, 4.08, 27.23], [-0.77, 2.54, 27.2], [-0.77, 2.54, 25.11], [-2.26, 4.08, 25.12], [-2.28, 4.08, 22.99], [-0.77, 2.53, 23.02], [-0.76, 2.53, 21.01], [-2.29, 4.09, 20.83], [-2.25, 0.99, 31.29], [-0.76, 5.63, 31.46], [-0.77, 5.63, 29.3], [-2.25, 0.99, 29.32], [-2.26, 0.99, 27.23], [-0.77, 5.63, 27.2], [-0.77, 5.63, 25.11], [-2.25, 0.99, 25.12], [-2.24, 1.0, 23.0], [-0.77, 5.63, 23.02], [-0.78, 5.64, 21.01], [-2.23, 1.0, 20.87]], "relaxed_positions_A": [[-5.35, 1.02, 6.94], [-7.14, 2.06, 9.71], [-5.35, 1.03, 12.6], [-7.09, 2.13, 15.34], [-5.29, 0.97, 18.23], [-1.78, 1.02, 6.94], [-3.57, 2.06, 9.71], [-1.78, 1.03, 12.6], [-3.56, 2.12, 15.34], [-1.96, 0.94, 18.21], [-3.57, 4.11, 6.94], [-5.35, -1.03, 9.71], [-3.57, 4.12, 12.6], [-5.34, -0.97, 15.38], [-3.24, 4.03, 18.24], [-7.14, -2.07, 6.94], [-8.92, -1.03, 9.71], [-7.14, -2.06, 12.6], [-0.02, 2.14, 15.36], [-7.4, -2.16, 18.25], [-8.92, 1.02, 6.94], [-1.78, 5.15, 9.71], [0.0, 4.12, 12.6], [-1.73, 5.23, 15.36], [-8.64, 0.93, 18.22], [-5.26, 0.93, 30.99], [-3.77, -0.61, 31.16], [-3.77, -0.61, 29.0], [-5.26, 0.93, 29.02], [-5.26, 0.94, 26.93], [-3.77, -0.61, 26.9], [-3.78, -0.62, 24.81], [-5.26, 0.94, 24.84], [-5.26, 0.93, 22.74], [-3.77, -0.61, 22.73], [-3.79, -0.6, 20.75], [-5.27, 0.94, 20.54], [-5.26, 4.02, 30.99], [-3.77, 2.48, 31.16], [-3.77, 2.48, 29.0], [-5.26, 4.03, 29.02], [-5.26, 4.03, 26.93], [-3.77, 2.48, 26.9], [-3.77, 2.49, 24.81], [-5.26, 4.02, 24.84], [-5.26, 4.03, 22.74], [-3.78, 2.48, 22.73], [-3.79, 2.46, 20.75], [-5.26, 4.02, 20.49], [-8.23, 0.93, 30.99], [-6.75, -0.61, 31.16], [-6.75, -0.61, 29.0], [-8.23, 0.93, 29.02], [-8.24, 0.94, 26.93], [-6.75, -0.61, 26.9], [-6.75, -0.61, 24.81], [-8.24, 0.94, 24.84], [-8.23, 0.93, 22.72], [-6.75, -0.61, 22.73], [-6.73, -0.6, 20.75], [-8.27, 0.93, 20.54], [-8.23, -2.16, 30.99], [-6.75, 2.48, 31.16], [-6.75, 2.48, 29.0], [-8.23, -2.16, 29.02], [-8.24, -2.15, 26.93], [-6.75, 2.48, 26.9], [-6.75, 2.48, 24.81], [-8.24, -2.16, 24.83], [-8.24, -2.15, 22.71], [-6.75, 2.48, 22.73], [-6.73, 2.46, 20.75], [-8.19, -2.16, 20.52], [-2.29, 4.02, 30.99], [-0.8, 2.48, 31.16], [-0.8, 2.48, 29.0], [-2.29, 4.03, 29.02], [-2.29, 4.03, 26.93], [-0.8, 2.48, 26.9], [-0.8, 2.49, 24.81], [-2.29, 4.03, 24.83], [-2.29, 4.03, 22.71], [-0.8, 2.48, 22.72], [-0.8, 2.48, 20.72], [-2.33, 4.02, 20.5], [-2.29, 0.93, 30.99], [-0.8, 5.57, 31.16], [-0.8, 5.57, 29.0], [-2.29, 0.93, 29.02], [-2.29, 0.94, 26.93], [-0.8, 5.57, 26.9], [-0.8, 5.57, 24.81], [-2.29, 0.94, 24.84], [-2.29, 0.93, 22.72], [-0.8, 5.57, 22.72], [-0.8, 5.57, 20.72], [-2.26, 0.93, 20.54]], "largest_force_eV_per_A": 0.073}, "run_times": ["structure search with the learned potential PET-MAD and D3 (97 atoms): 90 s on 16 vCPUs (Intel Xeon).", "r²SCAN+rVV10 relaxation of a slab in our DFT code, 3 runs (25 to 97 atoms): 45 to 516 s each on 16 vCPUs (AMD EPYC).", "r²SCAN+rVV10 single point of a slab in our DFT code, 3 runs (25 to 97 atoms): 45 to 274 s each on 16 vCPUs (AMD EPYC, Intel Xeon)."]}